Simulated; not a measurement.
{"formula": "Tl2TiSb2Se6", "space_group": "C2/m", "property": "relaxed structure and formation energy", "method": {"name": "r²SCAN+rVV10", "program": "our DFT code"}, "notes": ["A learned potential took the relaxation's first steps, and DFT finished it. No distortion of lower symmetry was looked for, except any that an order of spins or orbitals brings, so the crystal may be unstable against one.", "The values with spin–orbit coupling rest on a further run, with no atom moved. All the others leave it out. In our tests on six compounds, our DFT code and VASP differed by 0.01 eV per atom on average in the coupling's effect on the formation energy.", "The hull is built from a list of measured and predicted phases of these elements, in the same method. Most of those were relaxed by a learned potential and then loosely by DFT, which in a few left the potential's cell as it was.", "In our tests the cohesive energies of 22 transition metals missed by 0.4 eV per atom on average, and a compound carries its elements' errors in proportion.", "Without spin–orbit coupling, which lowers free atoms of Tl, Pb, Bi and Po, the cohesive energy is too high.", "A label such as Se1 counts that element's sites, in the structure's order.", "Our list of phases has no other structure of this formula, so none was compared.", "Without spin–orbit coupling, a narrow gap in r²SCAN+rVV10 of a compound of Sb, Te, Hg or Tl can be too wide as well as too narrow."], "caution": "Some of these results are doubtful; see the notes after them.", "values": {"formation_energy_eV_per_atom": -0.623, "energy_above_hull_meV_per_atom": 16, "cohesive_energy_eV_per_atom": 3.48, "band_gap_eV": 0.62, "gap_is_direct": false, "least_direct_gap_eV": 0.66, "density_g_per_cm3": 6.28, "volume_Å3_per_atom": 28.23, "magnetic_order": "none", "formation_energy_with_spin_orbit_eV_per_atom": -0.593, "band_gap_with_spin_orbit_eV": 0.59, "least_direct_gap_with_spin_orbit_eV": 0.64, "dimensions_of_bonding": 3, "is_polar": false, "nearest_neighbours_Å": {"Ti–Se": 2.59, "Sb–Se": 2.82, "Tl–Se": 3.18}, "neighbours": {"Tl": "6 Se (2 at 3.18, 2 at 3.22 and 2 at 3.30 Å) [TlSe₆ octahedron, angles 70 to 106°]", "Ti": "6 Se (4 at 2.59 and 2 at 2.61 Å) [TiSe₆ octahedron]", "Sb": "6 Se (2 at 2.82, 2 at 2.83 and 2 at 2.85 Å) [SbSe₆ octahedron, angles 81 to 95°]", "Se1": "1 Ti at 2.61 Å, 2 Sb at 2.85 Å and 2 Tl at 3.18 Å", "Se2": "1 Ti at 2.59 Å, 2 Sb at 2.82 and 2.83 Å and 2 Tl at 3.22 and 3.30 Å"}, "shortest_distances_of_other_pairs_Å": {"Tl–Tl": 3.93, "Ti–Sb": 3.95, "Sb–Sb": 3.96}, "lowest_mixture_of_other_formulas": [{"formula": "TlSbSe2", "space_group": "P2_1/m", "share_of_atoms": 0.727, "formation_energy_eV_per_atom": -0.389, "structure_is_from": "the Materials Project"}, {"formula": "TiSe2", "space_group": "P-3m1", "share_of_atoms": 0.273, "formation_energy_eV_per_atom": -1.304, "structure_is_from": "the Materials Project"}], "energy_above_that_mixture_meV_per_atom": 16}, "structure": {"cell": {"a": 6.909, "b": 11.94, "c": 7.91, "beta": 107.87}, "sites": [["Tl", "4g", 0, 0.1717, 0], ["Ti", "2c", 0, 0, 0.5], ["Sb", "4h", 0, 0.3309, 0.5], ["Se", "4i", 0.237, 0, 0.2993], ["Se", "8j", 0.2251, 0.1521, 0.7005]], "relaxed_in": "r²SCAN+rVV10", "before_relaxation": {"source": "a calculated one from the Alexandria database", "space_group": "C2/m", "cell": {"a": 7.007, "b": 12.046, "c": 8.081, "beta": 107.58}, "sites": [["Tl", "4g", 0, 0.1706, 0], ["Ti", "2c", 0, 0, 0.5], ["Sb", "4h", 0, 0.3306, 0.5], ["Se", "4i", 0.2349, 0, 0.3032], ["Se", "8j", 0.2224, 0.1528, 0.6964]]}}, "notes_on_the_results": {"notes": ["With a gap as narrow as this crystal's, r²SCAN+rVV10 can put the wrong valley lowest, as it does in Ge.", "Through its 6 Se, Tl shares edges with 3 Tl, 2 Ti and 4 Sb, and corners with 2 Ti and 4 Sb. Through its 6 Se, Ti shares edges with 4 Tl and 6 Sb, and corners with 4 Tl. Through its 6 Se, Sb shares edges with 4 Tl, 3 Ti and 3 Sb, and corners with 4 Tl.", "The formation energy is relative to hcp Tl, ω-Ti (lower in r²SCAN+rVV10 than its usual form), rhombohedral Sb and trigonal Se.", "No moments survive from a start with parallel spins.", "The band gap is indirect, from the zone-boundary point k = (0, 1, 0) to a point near k = (0.17, 0.56, −0.23). The least direct gap lies at the zone-boundary point k = (0, 1, 0). Here k is in the reciprocal axes of the conventional cell.", "Spin–orbit coupling changes the gap by at most a third, and on average narrows the direct gaps by under a third of the least one, so the bands are taken not to be inverted by it."], "on_the_method": {"known_error": "On compounds with a large volume per atom in our tests, it missed measured formation enthalpies by 0.06 eV per atom and volumes by 1.7% on average. Its competing phases and elements may have used any of our builds. Put on one zero, their energies agreed within 0.13 meV per atom in nine of ten, but about one magnetic run in fifty ended in another state."}}, "run_times": {"relaxation_and_ground_state": ["The learned potential PET-MAD, first guess at the structure, which DFT may not use (11 atoms): 12 s on 4 vCPUs (AMD EPYC).", "Our DFT code, r²SCAN+rVV10 single point, 2 runs (11 atoms): 15 s (45 k-points) and 17 s (30 k-points, spin-polarised) on 4 vCPUs (Intel Xeon).", "Our DFT code, r²SCAN+rVV10 single point (11 atoms, 192 k-points): 11 s on 16 vCPUs (Intel Xeon).", "Our DFT code, r²SCAN+rVV10 relaxation, 2 runs (11 atoms): 12 s (63 k-points, 7 steps) and 13 s (160 k-points, 2 steps) on 16 vCPUs (AMD EPYC).", "Our DFT code, r²SCAN+rVV10 single point with band energies, 3 runs (11 atoms, 84 k-points): from 7 s (bands at 15 k-points) to 18 s (bands at 136 k-points) on 16 vCPUs, summing to 34 s.", "Our DFT code, r²SCAN+rVV10+SOC single point with band energies, 2 runs (11 atoms, 45 k-points): 16 s (bands at 9 k-points) and 17 s (with a search for the band edges over many further k-points) on 16 vCPUs (AMD EPYC).", "Together these used 30 vCPU-minutes."]}}